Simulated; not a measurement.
{"material": "amorphous SiO₂/largely crystalline HfO₂ with an oxide layer of 75% Sr and 25% Ta", "family": "dipole layers between amorphous silica and largely crystalline hafnia", "design": {"dopant": "Sr", "codopant": "Ta", "share": 25}, "added_cations_1e14_per_cm2": {"Sr": 5.44, "Ta": 1.81}, "method": "Learned potentials made this structure. NEP89 quenched the two films, and PET-MAD relaxed them, and then, with every mass set to 25 u, melted the middle of the stack at 5000 K, held it at 3200 K for 4.5 ps, cooled it to 1400 K in 9 ps and then to 100 K, and relaxed it. r²SCAN at 500 eV (PAW, Γ point, dipole correction) then relaxed it for up to 12 steps, towards 0.12 eV/Å. Atoms tagged 0 stayed where the potentials put them, and those tagged 2 moved as one body. The undoped stacks' and crystalline oxides' values were calculated beforehand in the DFT code, with the same PAW files. A threshold shift is the vacuum step of a blank, which is the same stack with a layer of HfO₂, less this stack's.", "check_against_measurements": "This method missed its check: for six elements, differences between mean shifts were 0.32 V off, where 0.25 was allowed and predicting no change gives 0.44. That supports a large change's direction, and not its size. The other quantities are unchecked. Measured with Sr alone, in other stacks: the most negative of five caps of unknown dose (Kirsch et al., Applied Physics Letters, 2008), whose shifts were 0.25 to 0.6 V in size (Sivasubramani et al., VLSI Symposium 2007).", "limits": "There is no silicon channel, gate metal or fixed charge, and the layer was put at the interface by hand. The potentials have no explicit long-range electrostatics. PET-MAD's energies favour large dipoles more than r²SCAN's do, so it probably exaggerates differences between layers. The slab's free faces can set its gap. The melt's height is fixed by an assumed volume for each oxide, which the added thickness mostly repeats.", "note": "This is one small glass. Its step scatters from glass to glass by 0.6 to 1.2 V, depending on the layer, so only the mean of many is a prediction. A state's shares are as the DFT code divides it among the atoms, and another division would give other shares.", "zero_of_the_shifts": "The blank only adds HfO₂ to HfO₂, which should shift nothing, yet its vacuum step lies 0.26 ± 0.05 V from that of the stack with no layer, for an unknown cause. So the zero of these shifts is unsure by about that much, and those from the blank were mostly more negative than the measured ones.", "threshold_shift_of_all_cells_V": {"mean": -0.908, "standard_error": 0.078, "cells": 128, "mean_from_the_stack_with_no_layer": -0.643}, "r2SCAN": {"vacuum_step_hafnia_less_silica_eV": -0.289, "slab_gap_eV": 4.343, "highest_filled_state_shares": {"O": 0.95, "Si": 0.0, "Hf": 0.04, "Ta": 0.0, "Sr": 0.0}, "lowest_empty_state_shares": {"O": 0.62, "Si": 0.17, "Hf": 0.06, "Ta": 0.02, "Sr": 0.12}, "threshold_shift_V": -1.565, "largest_force_left_eV_per_angstrom": 0.164, "dopants": {"Sr": {"effective_coordination_number": 5.07, "oxygen_bond_angstrom": 2.531, "share_of_its_oxygens_on_Si": 0.62, "share_of_its_oxygens_on_Hf": 0.42}, "Ta": {"effective_coordination_number": 4.6, "oxygen_bond_angstrom": 1.91, "share_of_its_oxygens_on_Si": 0.3, "share_of_its_oxygens_on_Hf": 0.6}}, "Si_O_Si_bridges": 41, "oxygens_on_one_Si": 14, "O_O_bonds": 0}, "structure_from_the_learned_potentials": {"cell_angstrom": [10.5, 10.5, 29.0], "elements": "O O O O O O O O O O Si O O Si O Si O Si Si Si O O Si O Si Si O O O O O O O O O Si Si Si Si O O O O Si Si Si Si O O O O O O Si O Si Si Si O Si Si O O O Si O O O O O O O Hf O O Hf O O O Hf Hf O Hf O Hf Hf Hf Hf O Hf O O Hf O O O Hf Hf Hf O O O O O O O O O O O O Hf Hf O Hf Hf O O O Hf O O Hf O O O O O Hf O O O O O O Hf O O Hf O O O O Hf Ta O O Sr Sr O O O Sr Sr O O Ta Sr O O Sr O O", "tags": "0000001010011001100101110011100000010111111100110101001010111010101111111112112222111122112121221122222111122212112212111111212121221221221122221111111111111111111", "positions_angstrom": [[5.554, 1.892, 6.103], [6.562, 4.452, 5.594], [10.26, 9.547, 7.54], [0.335, 1.472, 8.659], [4.855, 10.169, 7.467], [3.696, 0.195, 5.126], [9.469, 1.339, 11.967], [0.95, 10.071, 5.213], [4.972, 7.245, 11.067], [6.982, 8.707, 7.568], [5.445, 3.518, 6.397], [0.341, 5.905, 14.022], [5.079, 1.657, 10.865], [2.313, 3.588, 6.03], [0.058, 5.784, 7.805], [3.924, 7.399, 9.9], [1.246, 4.422, 16.586], [0.138, 5.9, 6.191], [1.889, 1.726, 8.262], [3.215, 9.874, 13.014], [4.656, 7.613, 8.372], [1.797, 5.3, 12.055], [0.936, 4.613, 13.31], [8.566, 4.207, 9.184], [2.177, 0.62, 5.586], [10.296, 10.442, 8.868], [5.248, 4.032, 12.216], [2.275, 0.057, 11.859], [7.139, 0.27, 11.731], [8.821, 9.131, 5.509], [3.919, 3.954, 5.939], [5.776, 3.847, 7.987], [0.394, 7.495, 5.841], [2.238, 0.575, 7.195], [6.264, 9.827, 5.327], [5.638, 0.151, 11.142], [7.304, 8.705, 5.954], [4.252, 2.841, 11.692], [9.924, 5.208, 9.257], [1.91, 3.587, 14.096], [8.892, 10.49, 9.704], [6.468, 5.132, 10.263], [2.837, 6.158, 9.834], [2.158, 4.829, 10.533], [7.601, 5.665, 6.037], [6.919, 4.729, 8.791], [6.805, 9.054, 16.359], [4.799, 10.03, 12.422], [7.612, 5.646, 7.659], [3.156, 8.867, 10.016], [9.173, 5.46, 5.59], [9.161, 9.112, 11.964], [2.057, 3.175, 7.578], [10.387, 9.056, 5.997], [0.812, 9.707, 9.899], [5.102, 0.3, 5.983], [6.719, 4.637, 11.866], [5.566, 8.991, 8.333], [0.778, 4.39, 9.814], [2.3, 10.205, 10.288], [8.744, 0.028, 11.366], [7.103, 7.134, 5.5], [7.036, 5.951, 12.69], [1.957, 2.213, 5.164], [9.026, 2.666, 12.829], [1.336, 4.87, 5.68], [5.825, 9.658, 9.828], [7.711, 3.365, 12.103], [3.175, 3.559, 10.697], [9.632, 6.437, 10.257], [2.712, 1.097, 9.536], [2.832, 8.345, 13.15], [4.827, 2.941, 18.433], [9.992, 6.885, 18.346], [9.736, 4.184, 18.078], [1.312, 7.191, 22.341], [6.701, 9.524, 18.0], [6.566, 1.699, 18.195], [8.312, 5.825, 23.817], [10.063, 4.526, 23.446], [4.815, 1.942, 22.344], [4.815, 5.822, 23.813], [10.07, 5.455, 19.751], [4.301, 2.438, 15.91], [1.149, 2.897, 18.018], [8.374, 8.16, 18.602], [6.561, 9.775, 23.443], [6.565, 4.529, 23.444], [8.276, 4.387, 20.132], [6.569, 0.334, 19.716], [6.561, 8.302, 22.051], [4.854, 1.679, 20.154], [1.312, 1.94, 22.345], [1.379, 6.902, 20.134], [1.311, 8.631, 23.866], [8.31, 0.573, 23.821], [4.833, 8.228, 18.39], [10.112, 0.316, 19.717], [10.06, 9.776, 23.444], [3.063, 3.052, 22.06], [10.063, 3.052, 22.058], [8.309, 8.632, 23.863], [4.816, 3.382, 23.871], [7.168, 10.297, 15.431], [1.188, 1.689, 20.104], [4.806, 4.317, 20.002], [6.585, 4.193, 18.168], [4.809, 0.573, 23.816], [10.063, 8.302, 22.054], [3.062, 8.303, 22.054], [1.296, 9.664, 19.993], [8.312, 7.19, 22.339], [3.136, 5.486, 19.764], [5.351, 8.333, 16.278], [4.812, 7.19, 22.339], [3.064, 4.526, 23.446], [1.366, 4.384, 19.554], [1.313, 5.821, 23.814], [3.015, 9.377, 18.177], [6.531, 5.555, 19.768], [8.331, 6.891, 20.245], [1.39, 7.251, 16.572], [1.312, 8.196, 18.467], [3.236, 6.849, 18.192], [8.313, 3.383, 23.871], [8.302, 1.683, 20.219], [10.06, 5.773, 21.859], [9.887, 1.665, 18.092], [8.313, 1.94, 22.346], [3.008, 1.865, 18.355], [1.312, 3.38, 23.874], [3.055, 0.524, 21.86], [6.58, 7.021, 18.415], [3.062, 5.775, 21.86], [10.058, 0.524, 21.861], [3.012, 0.332, 19.694], [4.812, 8.63, 23.867], [6.56, 0.524, 21.86], [8.202, 3.006, 18.674], [4.876, 9.676, 19.825], [1.309, 0.572, 23.818], [6.564, 5.774, 21.856], [6.565, 3.053, 22.057], [3.061, 9.778, 23.444], [2.586, 5.738, 16.59], [8.322, 9.679, 19.955], [3.459, 4.43, 17.885], [9.7, 5.971, 16.081], [7.553, 7.523, 10.879], [8.139, 8.085, 16.468], [4.765, 6.916, 20.188], [10.247, 3.699, 12.696], [0.616, 7.62, 12.079], [4.788, 6.953, 13.524], [1.398, 1.776, 16.146], [8.614, 2.204, 14.317], [2.809, 2.085, 14.899], [6.188, 1.581, 14.273], [3.647, 5.716, 15.16], [3.836, 2.177, 13.086], [9.64, 0.454, 15.87], [2.992, 0.206, 14.398], [10.134, 9.428, 18.08]]}, "structure_after_r2SCAN": {"cell_angstrom": [10.5, 10.5, 29.0], "elements": "O O O O O O O O O O Si O O Si O Si O Si Si Si O O Si O Si Si O O O O O O O O O Si Si Si Si O O O O Si Si Si Si O O O O O O Si O Si Si Si O Si Si O O O Si O O O O O O O Hf O O Hf O O O Hf Hf O Hf O Hf Hf Hf Hf O Hf O O Hf O O O Hf Hf Hf O O O O O O O O O O O O Hf Hf O Hf Hf O O O Hf O O Hf O O O O O Hf O O O O O O Hf O O Hf O O O O Hf Ta O O Sr Sr O O O Sr Sr O O Ta Sr O O Sr O O", "tags": "0000001010011001100101110011100000010111111100110101001010111010101111111112112222111122112121221122222111122212112212111111212121221221221122221111111111111111111", "positions_angstrom": [[5.554, 1.892, 6.103], [6.562, 4.452, 5.594], [10.26, 9.547, 7.54], [0.335, 1.472, 8.659], [4.855, 10.169, 7.467], [3.696, 0.195, 5.126], [9.418, 1.369, 12.042], [0.95, 10.071, 5.213], [4.952, 7.231, 11.04], [6.982, 8.707, 7.568], [5.445, 3.518, 6.397], [0.32, 5.936, 13.831], [5.077, 1.684, 10.776], [2.313, 3.588, 6.03], [0.058, 5.784, 7.805], [3.913, 7.393, 9.868], [0.702, 4.465, 16.067], [0.138, 5.9, 6.191], [1.889, 1.726, 8.262], [3.192, 9.855, 12.939], [4.656, 7.613, 8.372], [1.731, 5.334, 11.87], [0.786, 4.637, 13.034], [8.533, 4.192, 9.182], [2.177, 0.62, 5.586], [10.296, 10.442, 8.868], [5.15, 4.046, 12.158], [2.201, 0.04, 11.822], [7.123, 0.28, 11.673], [8.821, 9.131, 5.509], [3.919, 3.954, 5.939], [5.776, 3.847, 7.987], [0.394, 7.495, 5.841], [2.238, 0.575, 7.195], [6.264, 9.827, 5.327], [5.626, 0.18, 11.101], [7.304, 8.705, 5.954], [4.189, 2.846, 11.562], [9.888, 5.203, 9.236], [1.648, 3.458, 13.7], [8.906, 10.515, 9.721], [6.416, 5.2, 10.22], [2.833, 6.16, 9.703], [2.136, 4.84, 10.381], [7.601, 5.665, 6.037], [6.919, 4.729, 8.791], [6.331, 9.199, 15.763], [4.736, 10.04, 12.312], [7.612, 5.646, 7.659], [3.14, 8.851, 9.996], [9.173, 5.46, 5.59], [9.162, 9.165, 12.01], [2.057, 3.175, 7.578], [10.387, 9.056, 5.997], [0.808, 9.678, 9.868], [5.102, 0.3, 5.983], [6.619, 4.637, 11.786], [5.566, 8.991, 8.333], [0.745, 4.36, 9.717], [2.289, 10.188, 10.259], [8.722, 0.061, 11.374], [7.103, 7.134, 5.5], [7.026, 5.866, 12.706], [1.957, 2.213, 5.164], [8.864, 2.784, 12.682], [1.336, 4.87, 5.68], [5.827, 9.655, 9.811], [7.543, 3.305, 11.851], [3.161, 3.577, 10.531], [9.586, 6.437, 10.224], [2.712, 1.083, 9.525], [2.798, 8.332, 13.041], [4.278, 3.081, 17.842], [9.431, 6.968, 17.727], [9.189, 4.279, 17.506], [0.753, 7.299, 21.727], [6.162, 9.632, 17.389], [6.028, 1.81, 17.56], [7.753, 5.933, 23.202], [9.503, 4.634, 22.831], [4.255, 2.05, 21.73], [4.255, 5.93, 23.199], [9.513, 5.565, 19.152], [3.94, 2.604, 15.69], [0.564, 2.976, 17.518], [7.83, 8.254, 17.999], [6.001, 9.882, 22.829], [6.006, 4.637, 22.83], [7.711, 4.49, 19.531], [6.023, 0.452, 19.104], [6.002, 8.41, 21.437], [4.335, 1.778, 19.547], [0.752, 2.048, 21.731], [0.818, 7.023, 19.521], [0.752, 8.739, 23.252], [7.751, 0.681, 23.206], [4.278, 8.346, 17.772], [9.546, 0.408, 19.124], [9.501, 9.884, 22.83], [2.504, 3.159, 21.445], [9.503, 3.16, 21.443], [7.75, 8.739, 23.249], [4.256, 3.49, 23.256], [6.772, 10.462, 14.899], [0.588, 1.816, 19.501], [4.264, 4.456, 19.419], [6.052, 4.318, 17.539], [4.25, 0.68, 23.201], [9.503, 8.41, 21.44], [2.503, 8.411, 21.439], [0.755, 9.791, 19.38], [7.752, 7.298, 21.724], [2.588, 5.623, 19.146], [4.89, 8.46, 15.606], [4.252, 7.298, 21.725], [2.504, 4.634, 22.832], [0.816, 4.508, 18.978], [0.754, 5.929, 23.2], [2.474, 9.52, 17.559], [5.978, 5.663, 19.154], [7.774, 6.996, 19.626], [0.807, 7.409, 15.976], [0.779, 8.313, 17.864], [2.646, 7.0, 17.557], [7.754, 3.491, 23.256], [7.737, 1.783, 19.608], [9.5, 5.881, 21.244], [9.325, 1.749, 17.498], [7.753, 2.047, 21.731], [2.457, 2.033, 17.862], [0.752, 3.488, 23.259], [2.496, 0.632, 21.245], [6.022, 7.129, 17.79], [2.503, 5.883, 21.245], [9.499, 0.632, 21.246], [2.482, 0.438, 19.097], [4.253, 8.738, 23.253], [6.0, 0.632, 21.245], [7.651, 3.11, 18.076], [4.336, 9.779, 19.2], [0.75, 0.679, 23.204], [6.005, 5.882, 21.242], [6.006, 3.161, 21.442], [2.502, 9.885, 22.83], [1.97, 5.852, 15.968], [7.763, 9.772, 19.35], [2.931, 4.622, 17.305], [9.109, 5.986, 15.498], [7.545, 7.545, 10.94], [7.622, 8.177, 15.852], [4.201, 7.055, 19.549], [9.985, 3.9, 12.403], [0.657, 7.682, 11.989], [4.72, 6.97, 13.49], [0.996, 1.758, 15.71], [8.416, 2.533, 14.204], [2.52, 2.05, 14.638], [5.958, 2.046, 14.304], [3.165, 5.714, 14.647], [3.711, 2.167, 12.923], [9.284, 0.432, 15.345], [2.924, 0.192, 14.306], [9.581, 9.523, 17.486]]}, "run_times": ["melt and quench of 2 cells with the learned potential PET-MAD, 64 runs (163 atoms): 2,571 to 5,003 s each on 4 vCPUs (AMD EPYC, Intel Xeon).", "r²SCAN relaxation, 128 runs (163 atoms): 130 to 856 s each on 16 vCPUs (AMD EPYC, Intel Xeon).", "HSE06 single point, 4 runs (163 atoms): 419 to 709 s each on 16 vCPUs (AMD EPYC, Intel Xeon)."]}